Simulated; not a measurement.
{"material": "Ta₃B₄ on diamond(001)", "family": "contacts to diamond", "design": {"semiconductor": "diamond", "face": "(001)", "contact": "Ta3B4", "termination": null}, "name": "Ta₃B₄ on diamond(001)", "semiconductor": "diamond", "semiconductor_face": "(001)", "contact": "Ta3B4", "contact_structure": "relaxed from COD 1511517", "contact_space_group": "Immm", "spin": "none, so any magnetic order is left out", "terminating_element": null, "segregated_element": null, "method": "Periodic cells of alternating semiconductor and contact, each with two interfaces and its own orientation of the contact, which takes the strain. The learned potential PET-MAD chose each cell's endings and arrangement. Our DFT code then relaxed all but the semiconductor's middle in r²SCAN (PAW, 480 eV). A barrier joins r²SCAN's Fermi level to the bulk's HSE06 band edges through the electrostatic potential in that middle, with spin–orbit coupling in the valence edge. It and the interface energy are means of the cell's two interfaces. The interface energy is against the bulk semiconductor and the strained contact, whose strain energy is the learned potential's, at the chemical potentials given, which are in the middle of any range that is left free, and against the pure element for any added atoms. That with no reservoir has each cell at the potentials that favour it least, of those that the two crystals allow. A relaxation has settled once its forces are under 0.12 eV/Å and the next step promises under 0.03 eV, or once they are under 0.35 eV/Å and two steps have gained under 0.03 eV.", "check_against_measurements": {"summary": "This method failed its comparison with measurements on such contacts. Against published hole barriers of 38 contacts on bare or terminated diamond, it was 0.62 eV off (root mean square), and 0.31 eV too high on average. The difference between two contacts or terminations was 0.66 eV off, which ties with the 0.67 eV of predicting none. Compounds and interface energies are unchecked. That comparison came before terminated faces were made to keep their order, and a rerun of most of those cases was no better. The calculated gap is 5.30 eV, against a measured 5.47 (as quoted by Baumann and Nemanich, Journal of Applied Physics 83, 2072, 1998). So these values are this method's, and aren't known to be a real contact's.", "properties": {}}, "notes": ["with one cell, the barrier is that of the arrangement found, and another search could give a different one", "every interface is clean and at 0 K; the search lets the outer 3 to 4 Å of each crystal mix, which for a reactive metal can take up most or all of the contact, as that may be only 11 Å thick", "the search is short and can miss the lowest arrangement, and the barriers have no image lowering or band bending", "the k-mesh is shifted to leave out the zone's centre, so states at a band's very edge aren't sampled; a negative barrier means that the Fermi level lies in the band, and its size is rough", "VASP supplied the band edges' small steps from the k-mesh to the true extrema, and the spin–orbit shift"], "electron_barrier_eV": 4.38, "hole_barrier_eV": 0.91, "hse06_band_gap_eV": 5.3, "interface_energy_J_per_m2": 4.34, "interface_energy_with_no_reservoir_J_per_m2": 5.1, "values_are": "means over the cells", "cells_without_a_result": 0, "barrier_standard_error_eV": 0.14, "barrier_standard_error_is": "from the 0.14 eV by which such a contact's cells usually scatter", "chemical_potentials_against_the_elements_eV": {"C": 0.0, "Ta": -0.96, "B": -0.72}, "cells": [{"contact_face": "(001)", "contact_strains_percent": [1.6, -3.1], "area_angstrom2": 50.7, "formula": "C155B40Ta35", "electron_barrier_eV": 4.38, "hole_barrier_eV": 0.91, "interface_energy_J_per_m2": 4.34, "rough_electron_barriers_at_the_semiconductors_upper_and_lower_faces_from_the_field_in_its_middle_eV": [4.27, 4.5], "k_mesh": [4, 4, 1], "largest_force_eV_per_angstrom": 0.284, "relaxation_settled": true, "thickest_mixed_layer_angstrom": 0.0, "contact_atoms": 75, "contact_atoms_over_3.6_angstrom_from_the_semiconductors": 49, "structure_from_the_learned_potential": {"lattice_angstrom": [[5.035, 5.035, 0.0], [-5.035, 5.035, 0.0], [2.346, 0.562, 33.934]], "species": ["Ta", "Ta", "Ta", "Ta", "Ta", "B", "B", "B", "B", "B", "B", "B", "B", "B", "B", "Ta", "Ta", "Ta", "Ta", "Ta", "C", "C", "C", "C", "C", "C", "C", "C", "C", "C", "C", "C", "C", "C", "C", "C", "C", "C", "C", "C", "C", "C", "C", "C", "C", "C", "C", "C", "C", "C", "C", "C", "C", "C", "C", "C", "C", "C", "C", "C", "C", "C", "C", "C", "C", "C", "C", "C", "C", "C", "C", "C", "C", "C", "C", "C", "C", "C", "C", "C", "C", "C", "C", "C", "C", "C", "C", "C", "C", "C", "C", "C", "C", "C", "C", "C", "C", "C", "C", "C", "C", "C", "C", "C", "C", "C", "C", "C", "C", "C", "C", "C", "C", "C", "C", "C", "C", "C", "C", "C", "C", "C", "C", "C", "C", "C", "C", "C", "C", "C", "C", "C", "C", "C", "C", "C", "C", "C", "C", "C", "C", "C", "C", "C", "C", "C", "C", "C", "C", "C", "C", "C", "C", "C", "C", "C", "C", "C", "C", "C", "C", "C", "C", "C", "C", "C", "C", "C", "C", "C", "C", "C", "C", "C", "C", "Ta", "Ta", "Ta", "Ta", "Ta", "B", "B", "B", "B", "B", "B", "B", "B", "B", "B", "Ta", "Ta", "Ta", "Ta", "Ta", "Ta", "Ta", "Ta", "Ta", "Ta", "B", "B", "B", "B", "B", "B", "B", "B", "B", "B", "Ta", "Ta", "Ta", "Ta", "Ta", "B", "B", "B", "B", "B", "B", "B", "B", "B", "B", "Ta", "Ta", "Ta", "Ta", "Ta"], "cartesian_positions_angstrom": [[3.385, 3.495, -12.555], [1.382, 7.521, -12.549], [-0.624, 1.49, -12.546], [-2.649, 5.515, -12.543], [0.37, 4.499, -12.526], [0.371, 9.536, -11.824], [2.385, 5.524, -11.791], [-1.644, 3.475, -11.782], [1.384, 2.495, -11.781], [-0.634, 6.521, -11.779], [-0.143, 8.01, -10.853], [1.894, 4.042, -10.846], [0.871, 0.977, -10.82], [-1.15, 4.972, -10.815], [2.902, 7.005, -10.815], [3.906, 4.963, -10.011], [-3.212, 3.99, -9.972], [-2.145, 7.081, -9.909], [0.892, 6.027, -9.9], [-0.113, 2.968, -9.886], [-1.223, 5.232, -9.253], [1.248, 2.995, -7.998], [-1.279, 8.041, -7.992], [1.272, 7.936, -7.975], [1.23, 4.69, -7.956], [-3.759, 4.559, -7.938], [-1.23, 2.969, -7.929], [3.764, 4.647, -7.908], [-1.246, 4.596, -7.898], [-0.008, 7.632, -7.184], [2.507, 2.642, -7.178], [-2.501, 2.592, -7.162], [0.011, 9.972, -7.133], [2.504, 4.964, -7.118], [0.012, 2.613, -7.134], [-2.526, 4.924, -7.105], [0.012, 4.953, -7.085], [-2.527, 6.294, -6.34], [0.02, 1.259, -6.323], [2.518, 6.3, -6.314], [-0.006, 6.296, -6.302], [0.01, 8.795, -6.15], [2.502, 3.787, -6.147], [-2.514, 3.764, -6.136], [0.007, 3.785, -6.122], [1.264, 6.304, -5.378], [-1.254, 1.258, -5.399], [-1.271, 6.3, -5.393], [1.262, 1.263, -5.396], [-1.256, 8.811, -5.306], [1.257, 8.81, -5.291], [1.258, 3.773, -5.284], [-1.257, 3.763, -5.284], [3.778, 5.048, -4.456], [-3.778, 5.048, -4.453], [1.26, 7.552, -4.447], [-1.262, 5.04, -4.451], [-1.264, 7.546, -4.454], [1.257, 5.04, -4.445], [1.264, 2.507, -4.447], [-1.255, 2.505, -4.442], [0.0, 0.0, -3.561], [0.0, 2.518, -3.561], [-2.518, 2.518, -3.561], [-2.518, 5.036, -3.561], [2.518, 2.518, -3.561], [2.518, 5.036, -3.561], [0.0, 5.036, -3.561], [0.0, 7.553, -3.561], [0.0, 1.259, -2.67], [0.0, 3.777, -2.67], [-2.518, 3.777, -2.67], [-2.518, 6.294, -2.67], [2.518, 3.777, -2.67], [2.518, 6.294, -2.67], [0.0, 6.294, -2.67], [0.0, 8.812, -2.67], [-3.777, 3.777, -1.78], [1.259, 1.259, -1.78], [-1.259, 1.259, -1.78], [-1.259, 3.777, -1.78], [-1.259, 6.294, -1.78], [3.777, 3.777, -1.78], [1.259, 3.777, -1.78], [1.259, 6.294, -1.78], [-3.777, 5.036, -0.89], [1.259, 2.518, -0.89], [-1.259, 2.518, -0.89], [-1.259, 5.036, -0.89], [-1.259, 7.553, -0.89], [3.777, 5.036, -0.89], [1.259, 5.036, -0.89], [1.259, 7.553, -0.89], [-2.518, 2.518, 0.0], [-2.518, 5.036, 0.0], [0.0, 0.0, 0.0], [0.0, 2.518, 0.0], [0.0, 5.036, 0.0], [0.0, 7.553, 0.0], [2.518, 2.518, 0.0], [2.518, 5.036, 0.0], [-2.518, 3.777, 0.89], [-2.518, 6.294, 0.89], [0.0, 1.259, 0.89], [0.0, 3.777, 0.89], [0.0, 6.294, 0.89], [0.0, 8.812, 0.89], [2.518, 3.777, 0.89], [2.518, 6.294, 0.89], [-1.259, 1.259, 1.78], [-1.259, 3.777, 1.78], [-3.777, 3.777, 1.78], [1.259, 1.259, 1.78], [1.259, 3.777, 1.78], [1.259, 6.294, 1.78], [-1.259, 6.294, 1.78], [3.777, 3.777, 1.78], [-1.259, 2.518, 2.67], [-1.259, 5.036, 2.67], [-3.777, 5.036, 2.67], [1.259, 2.518, 2.67], [1.259, 5.036, 2.67], [1.259, 7.553, 2.67], [-1.259, 7.553, 2.67], [3.777, 5.036, 2.67], [0.0, 0.0, 3.561], [0.0, 2.518, 3.561], [-2.518, 2.518, 3.561], [-2.518, 5.036, 3.561], [2.518, 2.518, 3.561], [2.518, 5.036, 3.561], [0.0, 5.036, 3.561], [0.0, 7.553, 3.561], [-0.005, 6.294, 4.439], [-0.007, 8.82, 4.453], [2.529, 6.293, 4.442], [-2.509, 6.292, 4.456], [2.527, 3.766, 4.455], [-0.012, 1.258, 4.454], [-0.001, 3.772, 4.453], [-2.512, 3.787, 4.454], [1.257, 6.293, 5.281], [-3.78, 3.793, 5.312], [-3.786, 6.292, 5.32], [1.254, 3.764, 5.319], [-1.257, 8.808, 5.382], [-1.257, 1.26, 5.39], [-1.246, 6.296, 5.384], [-1.246, 3.772, 5.391], [1.267, 7.553, 6.121], [1.27, 5.039, 6.142], [1.245, 2.484, 6.194], [-3.772, 5.072, 6.197], [3.77, 5.022, 6.298], [-1.249, 7.553, 6.293], [-1.259, 2.529, 6.315], [-1.235, 5.031, 6.312], [2.425, 7.544, 7.075], [2.441, 5.042, 7.109], [2.445, 2.518, 7.116], [0.098, 7.559, 7.121], [-2.561, 5.036, 7.149], [0.125, 5.051, 7.168], [-5.004, 5.048, 7.187], [0.054, 2.501, 7.236], [2.123, 3.779, 7.906], [-2.977, 3.752, 7.918], [2.141, 6.312, 7.935], [0.444, 8.805, 7.948], [0.513, 6.319, 7.962], [-2.567, 6.308, 8.009], [0.487, 3.794, 8.02], [0.038, 1.238, 8.083], [-1.897, 6.568, 9.263], [-2.426, 3.589, 9.272], [0.155, 7.559, 9.87], [3.277, 6.57, 9.908], [-3.911, 5.627, 9.91], [-0.654, 4.581, 9.936], [2.167, 3.562, 10.027], [-2.804, 3.587, 10.805], [4.194, 4.531, 10.815], [1.264, 5.605, 10.847], [-1.858, 6.526, 10.849], [0.201, 2.54, 10.873], [1.718, 7.079, 11.758], [-1.308, 8.077, 11.792], [-0.309, 1.027, 11.805], [0.707, 4.064, 11.844], [-2.308, 5.06, 11.846], [0.701, 9.088, 12.52], [-0.295, 6.071, 12.539], [-1.311, 3.047, 12.54], [2.727, 5.066, 12.548], [1.7, 2.036, 12.563], [-2.317, 5.062, 14.367], [-1.308, 8.083, 14.365], [0.705, 4.059, 14.373], [-0.303, 1.033, 14.374], [1.712, 7.083, 14.365], [0.704, 9.091, 15.096], [1.711, 2.041, 15.102], [-1.31, 3.05, 15.1], [2.718, 5.063, 15.103], [-0.302, 6.071, 15.099], [-3.827, 5.564, 16.076], [2.216, 3.551, 16.076], [-0.807, 4.559, 16.076], [3.22, 6.573, 16.076], [0.202, 7.58, 16.074], [0.201, 2.546, 16.968], [1.208, 5.568, 16.967], [-1.812, 6.574, 16.967], [-2.82, 3.551, 16.968], [4.23, 4.559, 16.967], [-3.828, 5.567, 17.858], [2.214, 3.553, 17.858], [-0.806, 4.56, 17.859], [3.22, 6.574, 17.86], [0.201, 7.58, 17.858], [1.711, 2.043, 18.835], [2.718, 5.064, 18.835], [-0.303, 6.07, 18.837], [-1.311, 3.05, 18.836], [0.704, 9.092, 18.832], [-0.303, 1.036, 19.562], [0.705, 4.059, 19.568], [-2.317, 5.065, 19.563], [1.71, 7.074, 19.569], [-1.311, 8.086, 19.561]]}, "structure_relaxed_in_r2scan": {"lattice_angstrom": [[5.035, 5.035, 0.0], [-5.035, 5.035, 0.0], [2.175, 0.315, 33.958]], "species": ["Ta", "Ta", "Ta", "Ta", "Ta", "B", "B", "B", "B", "B", "B", "B", "B", "B", "B", "Ta", "Ta", "Ta", "Ta", "Ta", "C", "C", "C", "C", "C", "C", "C", "C", "C", "C", "C", "C", "C", "C", "C", "C", "C", "C", "C", "C", "C", "C", "C", "C", "C", "C", "C", "C", "C", "C", "C", "C", "C", "C", "C", "C", "C", "C", "C", "C", "C", "C", "C", "C", "C", "C", "C", "C", "C", "C", "C", "C", "C", "C", "C", "C", "C", "C", "C", "C", "C", "C", "C", "C", "C", "C", "C", "C", "C", "C", "C", "C", "C", "C", "C", "C", "C", "C", "C", "C", "C", "C", "C", "C", "C", "C", "C", "C", "C", "C", "C", "C", "C", "C", "C", "C", "C", "C", "C", "C", "C", "C", "C", "C", "C", "C", "C", "C", "C", "C", "C", "C", "C", "C", "C", "C", "C", "C", "C", "C", "C", "C", "C", "C", "C", "C", "C", "C", "C", "C", "C", "C", "C", "C", "C", "C", "C", "C", "C", "C", "C", "C", "C", "C", "C", "C", "C", "C", "C", "C", "C", "C", "C", "C", "C", "Ta", "Ta", "Ta", "Ta", "Ta", "B", "B", "B", "B", "B", "B", "B", "B", "B", "B", "Ta", "Ta", "Ta", "Ta", "Ta", "Ta", "Ta", "Ta", "Ta", "Ta", "B", "B", "B", "B", "B", "B", "B", "B", "B", "B", "Ta", "Ta", "Ta", "Ta", "Ta", "B", "B", "B", "B", "B", "B", "B", "B", "B", "B", "Ta", "Ta", "Ta", "Ta", "Ta"], "cartesian_positions_angstrom": [[3.461, 3.656, -12.526], [1.446, 7.681, -12.524], [-0.562, 1.649, -12.538], [-2.58, 5.671, -12.554], [0.453, 4.649, -12.522], [0.441, 9.699, -11.809], [2.458, 5.685, -11.751], [-1.578, 3.629, -11.786], [1.455, 2.656, -11.741], [-0.557, 6.683, -11.76], [-0.087, 8.185, -10.814], [1.977, 4.217, -10.785], [0.953, 1.128, -10.809], [-1.096, 5.13, -10.828], [2.982, 7.162, -10.791], [4.001, 5.169, -9.95], [-3.137, 4.116, -9.952], [-2.079, 7.173, -9.922], [0.91, 6.181, -9.878], [-0.009, 3.181, -9.858], [-1.171, 5.316, -9.242], [1.247, 2.968, -7.995], [-1.28, 8.024, -7.984], [1.283, 7.914, -8.004], [1.22, 4.716, -7.963], [-3.781, 4.588, -7.962], [-1.214, 2.932, -7.949], [3.754, 4.641, -7.916], [-1.233, 4.635, -7.91], [-0.006, 7.644, -7.18], [2.508, 2.633, -7.158], [-2.5, 2.589, -7.161], [0.002, 9.985, -7.137], [2.499, 4.962, -7.127], [0.018, 2.608, -7.124], [-2.528, 4.939, -7.125], [0.007, 4.955, -7.082], [-2.521, 6.303, -6.327], [0.013, 1.262, -6.311], [2.524, 6.296, -6.32], [-0.011, 6.305, -6.318], [0.004, 8.808, -6.16], [2.5, 3.785, -6.145], [-2.516, 3.767, -6.152], [0.012, 3.776, -6.124], [1.259, 6.305, -5.394], [-1.258, 1.259, -5.387], [-1.262, 6.3, -5.392], [1.264, 1.259, -5.39], [-1.26, 8.808, -5.303], [1.257, 8.803, -5.3], [1.262, 3.779, -5.279], [-1.258, 3.774, -5.292], [3.779, 5.04, -4.454], [-3.773, 5.04, -4.457], [1.26, 7.543, -4.453], [-1.262, 5.043, -4.452], [-1.265, 7.545, -4.453], [1.258, 5.051, -4.449], [1.261, 2.509, -4.448], [-1.258, 2.512, -4.45], [0.0, 0.0, -3.561], [0.0, 2.518, -3.561], [-2.518, 2.518, -3.561], [-2.518, 5.036, -3.561], [2.518, 2.518, -3.561], [2.518, 5.036, -3.561], [0.0, 5.036, -3.561], [0.0, 7.553, -3.561], [0.0, 1.259, -2.67], [0.0, 3.777, -2.67], [-2.518, 3.777, -2.67], [-2.518, 6.294, -2.67], [2.518, 3.777, -2.67], [2.518, 6.294, -2.67], [0.0, 6.294, -2.67], [0.0, 8.812, -2.67], [-3.777, 3.777, -1.78], [1.259, 1.259, -1.78], [-1.259, 1.259, -1.78], [-1.259, 3.777, -1.78], [-1.259, 6.294, -1.78], [3.777, 3.777, -1.78], [1.259, 3.777, -1.78], [1.259, 6.294, -1.78], [-3.777, 5.036, -0.89], [1.259, 2.518, -0.89], [-1.259, 2.518, -0.89], [-1.259, 5.036, -0.89], [-1.259, 7.553, -0.89], [3.777, 5.036, -0.89], [1.259, 5.036, -0.89], [1.259, 7.553, -0.89], [-2.518, 2.518, 0.0], [-2.518, 5.036, 0.0], [0.0, 0.0, 0.0], [0.0, 2.518, 0.0], [0.0, 5.036, 0.0], [0.0, 7.553, 0.0], [2.518, 2.518, 0.0], [2.518, 5.036, 0.0], [-2.518, 3.777, 0.89], [-2.518, 6.294, 0.89], [0.0, 1.259, 0.89], [0.0, 3.777, 0.89], [0.0, 6.294, 0.89], [0.0, 8.812, 0.89], [2.518, 3.777, 0.89], [2.518, 6.294, 0.89], [-1.259, 1.259, 1.78], [-1.259, 3.777, 1.78], [-3.777, 3.777, 1.78], [1.259, 1.259, 1.78], [1.259, 3.777, 1.78], [1.259, 6.294, 1.78], [-1.259, 6.294, 1.78], [3.777, 3.777, 1.78], [-1.259, 2.518, 2.67], [-1.259, 5.036, 2.67], [-3.777, 5.036, 2.67], [1.259, 2.518, 2.67], [1.259, 5.036, 2.67], [1.259, 7.553, 2.67], [-1.259, 7.553, 2.67], [3.777, 5.036, 2.67], [0.0, 0.0, 3.561], [0.0, 2.518, 3.561], [-2.518, 2.518, 3.561], [-2.518, 5.036, 3.561], [2.518, 2.518, 3.561], [2.518, 5.036, 3.561], [0.0, 5.036, 3.561], [0.0, 7.553, 3.561], [-0.006, 6.291, 4.441], [-0.007, 8.818, 4.448], [2.527, 6.294, 4.446], [-2.51, 6.294, 4.456], [2.522, 3.77, 4.454], [-0.008, 1.258, 4.45], [-0.005, 3.775, 4.452], [-2.511, 3.785, 4.453], [1.254, 6.29, 5.283], [-3.78, 3.794, 5.299], [-3.784, 6.295, 5.312], [1.25, 3.766, 5.316], [-1.258, 8.805, 5.379], [-1.254, 1.262, 5.387], [-1.249, 6.286, 5.387], [-1.247, 3.776, 5.391], [1.26, 7.558, 6.11], [1.262, 5.036, 6.15], [1.248, 2.492, 6.188], [-3.781, 5.062, 6.18], [3.763, 5.024, 6.291], [-1.249, 7.547, 6.296], [-1.263, 2.527, 6.315], [-1.236, 5.027, 6.324], [2.419, 7.541, 7.072], [2.44, 5.035, 7.117], [2.449, 2.517, 7.124], [0.095, 7.555, 7.103], [-2.574, 5.033, 7.142], [0.115, 5.047, 7.176], [-5.001, 5.036, 7.16], [0.06, 2.509, 7.22], [2.142, 3.779, 7.926], [-2.985, 3.744, 7.907], [2.133, 6.303, 7.94], [0.444, 8.811, 7.956], [0.491, 6.329, 7.953], [-2.634, 6.297, 7.988], [0.443, 3.793, 8.045], [0.155, 1.226, 8.02], [-1.946, 6.469, 9.269], [-2.487, 3.502, 9.277], [0.039, 7.451, 9.845], [3.164, 6.544, 9.969], [-4.021, 5.535, 9.89], [-0.772, 4.447, 10.03], [2.07, 3.472, 10.022], [-2.913, 3.522, 10.811], [4.086, 4.448, 10.819], [1.162, 5.54, 10.817], [-1.963, 6.444, 10.86], [0.122, 2.442, 10.877], [1.615, 7.0, 11.75], [-1.405, 7.996, 11.79], [-0.395, 0.936, 11.793], [0.627, 3.978, 11.849], [-2.41, 4.984, 11.866], [0.598, 9.007, 12.541], [-0.384, 5.985, 12.561], [-1.402, 2.971, 12.565], [2.629, 4.989, 12.573], [1.611, 1.945, 12.599], [-2.419, 4.975, 14.384], [-1.409, 8.0, 14.392], [0.604, 3.972, 14.407], [-0.406, 0.948, 14.416], [1.612, 6.995, 14.393], [0.608, 9.004, 15.113], [1.612, 1.954, 15.122], [-1.408, 2.965, 15.118], [2.62, 4.977, 15.109], [-0.404, 5.988, 15.115], [-3.925, 5.482, 16.099], [2.123, 3.468, 16.095], [-0.906, 4.476, 16.095], [3.117, 6.491, 16.098], [0.102, 7.494, 16.095], [0.097, 2.457, 17.0], [1.106, 5.481, 16.994], [-1.913, 6.492, 16.993], [-2.918, 3.464, 16.996], [4.132, 4.476, 16.995], [-3.929, 5.479, 17.892], [2.114, 3.47, 17.894], [-0.908, 4.473, 17.893], [3.12, 6.491, 17.895], [0.105, 7.495, 17.891], [1.613, 1.957, 18.871], [2.618, 4.977, 18.876], [-0.401, 5.984, 18.87], [-1.411, 2.963, 18.87], [0.605, 9.005, 18.877], [-0.402, 0.948, 19.592], [0.604, 3.969, 19.6], [-2.414, 4.984, 19.586], [1.614, 6.99, 19.605], [-1.41, 8.002, 19.585]]}}], "notes_on_the_results": {"notes": ["the search could add or remove atoms at the chemical potentials given, as if from a reservoir, and the interface energy includes what that gained; had the two crystals been their only source, with pure elements left over, the same cells would give 5.10 J/m², or less if those elements reacted in turn"]}, "run_times": ["structure search with the learned potential PET-MAD (230 atoms): 1,073 s on 16 vCPUs (AMD EPYC).", "r²SCAN relaxation in our DFT code (230 atoms): 515 s on 16 vCPUs (Intel Xeon).", "r²SCAN single point in our DFT code (230 atoms): 797 s on 16 vCPUs (Intel Xeon)."]}